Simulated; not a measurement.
{"formula": "Sc2TeO6", "space_group": "P321", "property": "electronic permittivity and Born charges", "method": {"name": "HSE06 perturbation theory, with the ions held, on the structure from r²SCAN", "program": "dft", "known_error": "In our tests of HSE06 on 19 crystals without moments, the electronic permittivity was typically 2% from the measured one, and at worst 35% too low."}, "notes": ["The indices and the reflectance, at normal incidence, hold well below the gap and above the vibrations, and the polarisability is by Clausius and Mossotti's relation. A single permittivity is a mean over directions, and the single index and the reflectance follow from the mean electronic permittivity. The principal indices are listed lowest first, and the birefringence is their spread.", "Tensors have x along a and y in the plane of a and b, and a Born tensor is that of the atom at its site's listed position, with a row for each direction of the field. An element's sites are numbered in the structure's order.", "The structure's stability wasn't tested in HSE06.", "The values leave out spin–orbit coupling.", "The remaining notes are on the crystal's structure and ground state.", "The gap in r²SCAN is typically 20 to 30% too narrow, by our tests."], "structure": {"cell": {"a": 8.762, "c": 4.81}, "sites": [["Sc", "3e", 0.3708, 0, 0], ["Sc", "3f", 0.7064, 0, 0.5], ["Te", "1a", 0, 0, 0], ["Te", "2d", "1/3", "2/3", 0.4972], ["O", "6g", 0.0904, 0.2098, 0.2192], ["O", "6g", 0.1244, 0.5806, 0.2735], ["O", "6g", 0.2226, 0.4562, 0.7206]], "relaxed_in": "r²SCAN", "starting_structure": "a calculated one from the Materials Project"}, "values": {"electronic_permittivity": 3.77, "refractive_index": 1.94, "principal_refractive_indices": [1.905, 1.959, 1.959], "birefringence": 0.055, "reflectance_below_the_gap": 0.102, "electronic_polarisability_Å3_per_formula_unit": 12.2, "electronic_permittivity_tensor": [[3.84, 0, 0], [0, 3.84, 0], [0, 0, 3.63]], "born_charges_e": [{"site": "Sc1", "mean": 4.07, "tensor": [[3.91, 0, 0], [0, 4.0, -0.06], [0, 0.33, 4.31]]}, {"site": "Sc2", "mean": 3.86, "tensor": [[4.03, 0, 0], [0, 4.02, 0], [0, 0.52, 3.54]]}, {"site": "Te1", "mean": 5.24, "tensor": [[5.38, 0, 0], [0, 5.38, 0], [0, 0, 4.97]]}, {"site": "Te2", "mean": 5.26, "tensor": [[5.51, -0.23, 0], [0.23, 5.51, 0], [0, 0, 4.77]]}, {"site": "O1", "mean": -2.2, "tensor": [[-2.12, 0.07, -0.69], [0, -2.33, -0.49], [-0.65, -0.45, -2.17]]}, {"site": "O2", "mean": -2.21, "tensor": [[-2.27, -0.13, -0.2], [-0.18, -2.21, -0.88], [-0.14, -0.9, -2.15]]}, {"site": "O3", "mean": -2.18, "tensor": [[-2.12, 0.2, 0.67], [0.03, -2.4, 0.37], [0.68, 0.43, -2.03]]}]}, "ground_state": {"method": "r²SCAN", "program": "dft", "energy_above_hull_meV_per_atom": 0, "magnetic_order": "none"}, "run_times": {"this_property": ["HSE06 single point (27 atoms, 9 k-points): 10 s on 16 vCPUs (AMD EPYC).", "HSE06 DFPT permittivity and Born charges with their ground state (27 atoms, 9 k-points): 4.0 min on 16 vCPUs (AMD EPYC).", "Together these used 67 vCPU-minutes."]}}